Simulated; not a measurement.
{"formula": "PdZr6N4", "space_group": "Cmcm", "property": "optical response and colour of a metal", "method": {"name": "r²SCAN", "program": "dft", "known_error": "In our tests on 21 metals, its reflectance near 633 nm missed the measured one by 4 percentage points in the median, but by 19 to 28 in copper, TiN and AuAl₂, and in an earlier test by 38 in VN."}, "notes": ["The spectrum is that of independent particles, without local fields or spin–orbit coupling. The free electrons' damping isn't calculated, but taken as 0.1 eV. The transitions between bands are smeared by 0.1 eV, and their lifetimes, which would smooth peaks and dips, are left out.", "A reflectance is a flat surface's at normal incidence, and the colour is that of its mirror reflection in daylight. They and ε are means over polarisations. The film is free-standing and has that mean ε, and the sunlight is AM1.5G. The sphere is far smaller than the wavelength, and a value for a range is a mean over photon energy.", "The lowest plasmon is taken as the first energy at which ε₁ rises through zero with an ε₂ under 2, or under 5 if that zero is sharp. The strongest peak of energy loss can lie far higher. Over 8 eV ε₁ often grazes zero, so the plasmon can be many eV wide, and another zero could have counted. Its energy hasn't been tested against measurement."], "structure": {"cell": {"a": 3.3, "b": 11.083, "c": 17.285}, "sites": [["Pd", "4c", 0, 0.1584, 0.25], ["Zr", "4a", 0, 0, 0], ["Zr", "4c", 0, 0.8495, 0.25], ["Zr", "8f", 0, 0.2766, 0.0786], ["Zr", "8f", 0, 0.4628, 0.6498], ["N", "8f", 0, 0.0947, 0.6204], ["N", "8f", 0, 0.3628, 0.5389]], "relaxed_in": "r²SCAN", "starting_structure": "a calculated one from the Alexandria database"}, "values": {"unscreened_plasma_energy_of_free_electrons_eV": 3.14, "least_unscreened_plasma_energy_over_polarisations_eV": 2.34, "polarisation_of_plasmon_and_onset": "along a", "lowest_plasmon_eV": 15.18, "interband_onset_eV": null, "reflectance_percent": {"450 nm": 48, "550 nm": 58, "633 nm": 61, "650 nm": 62}, "permittivity_at_633_nm": {"ε1": -6.1, "ε2": 18}, "interband_ε2": {"0.5 eV": 94, "0.75 eV": 56, "1 eV": 38, "1.25 eV": 29, "1.5 eV": 24, "2 eV": 17, "3 eV": 8.2, "5 eV": 7.6}, "plasmonic_quality_−ε1/ε2_at_633_nm": 0.34, "colour_CIELAB": {"L*": 81, "a*": -1, "b*": 9, "C*": 9}, "sunlight_absorbed_by_an_opaque_piece_percent": 39, "daylight_through_a_10_nm_film_percent": 29, "width_of_hyperbolic_range_eV": 0.0, "absorption_of_a_small_sphere_in_water_um2_per_um3": {"400 to 700 nm": 23, "700 to 1350 nm": 4.7}, "mean_interband_ε2_from_800_to_2500_nm": 44}, "ground_state": {"method": "r²SCAN", "program": "dft", "energy_above_hull_meV_per_atom": 21, "magnetic_order": "none"}, "notes_on_the_results": {"notes": ["The free electrons' plasma energy is 3.14 eV (3.6 along a, 3.3 along b and 2.3 along c). The plasmon is given for light polarised along a, where the crystal conducts best. That polarisation's ε₁ first rises through zero at 3.43 eV, but with an ε₂ of 5.4 that is too damped to count as a plasmon. The lowest zero that is sharp, or has little loss, is the plasmon at 15.18 eV.", "For light polarised along a, the ε₂ of the transitions between bands is already over 1 at 0.3 eV, the lowest energy that is looked at, so no onset is given. A clear window, in which it stays under 1 just above the plasmon, is looked for only where the plasmon lies under 5 eV.", "At 633 nm, depending on the polarisation, it reflects 65% along a, 60% along b and 58% along c, a contrast of 7 points.", "The absorption of a small sphere of it in water has no strong, clear peak between 0.5 and 5 eV. The sphere's plasmon needs ε₁ near −3.5 and a small ε₂.", "From 0.36 eV to 1.86 eV, ε₁ is negative for one polarisation and positive for another, and that is the widest of several such stretches. But to count as hyperbolic it has to be larger in size than ε₂ in both, and no such range is 0.05 eV wide. Within that stretch it comes nearest at 1.00 eV, where ε is −29 + 44i along a, −12 + 38i along b and 10 + 35i along c."]}, "run_times": {"this_property": ["r²SCAN single point with independent-particle optics (22 atoms, 216 k-points, 108-point k-mesh for the optics, 279 bands, k·p interpolation between the k-points): 2.4 min on 16 vCPUs (Intel Xeon)."]}}